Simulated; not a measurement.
{"subject": "A step of wet etching: the Si–H bond of SiF₃–H, attacked in water by H₂SO₅, as an oxidant, with 3 further water molecules", "context": "The molecule can be a dissolved product of etching. The etchant is met in sulfuric acid with H₂O₂. Clusters and etchants are crossed systematically, so this needn't be a workable etch, and one step's rate isn't a film's etch rate.", "cluster_smiles": "F[Si:1](F)(F)[H:2]", "etchant_smiles": "[OH:3][O:4]S(O)(=O)=O", "numbered_atoms": "1 is the centre, 2 leaves it, and 3 or an atom like it attacks, and parts from 4. Protons on N, O, S and halogens are free to move, so the names are of the starting forms.", "total_charge": 0, "method": {"search": "A learned potential (OrbMol-v2), with a correction for the solvent that we fitted to DFT, searched at random for the complexes, intermediates and saddles, with protons passing directly or by way of the other molecules. It kept only paths on which the named etchant breaks the named bond, though a water may bind the centre too, and which leave the cluster's other bonds whole. So an attack by another of the molecules, on another bond or on a capping group may be faster. Most of that search ran on a quicker network that we taught to copy the potential, which then refined the lowest. All structures are closed shells, so no path by way of radicals, or of the solid's own electrons and holes, was searched.", "structures_and_vibrations": "B3LYP-D4 in PySCF, in a C-PCM continuum of water with SMD's radii (but at least 2 Å for metals), then converged the lowest candidates, followed each saddle downhill to both its ends by relaxations in short steps, and gave the vibrations, by differences of its forces. Its basis is def2-SVP on H to F, and def2-TZVP on heavier atoms without the main groups' f functions, with diffuse functions on N, chalcogens and halogens. Every structure, vibration and energy here is from DFT or beyond. ", "energies": "Final energies are single points by PySCF, in the def2-TZVPD basis with density fitting, in SMD's continuum of water at 25 °C, with SMD18's radii for Br and I and at least 2 Å for each metal. Elements past Kr have def2's scalar-relativistic core potentials, and there is no other relativity, no spin–orbit coupling and no counterpoise correction. The second continuum is C-PCM, with 1.2 times the van der Waals radii (1.32 Å for H, and at least 2.4 Å for metals) and no surface tensions. The values in a vacuum are on the same structures. There most ions with two or more negative charges don't bind their last electrons, which only the basis holds in. CCSD(T) is a composite estimate of its basis limit in a vacuum, with ωB97M-V's solvation energy added: Hartree–Fock in quadruple zeta, MP2's correlation extrapolated from triple and quadruple zeta (both by PySCF), and Psi4's DLPNO-CCSD(T) less its local MP2 in triple zeta, with its normal cut-offs, but for a tight one on pairs and looser ones on triples. The bases are jun-cc-pV(n+d)Z for H, B to F and Al to Cl, cc-pwCVnZ for the d block, and aug-cc-pwCVnZ less its highest diffuse shell for the heavier p block, with core potentials from Cu on. The d block's outer cores and the heavier p block's d shells are correlated, and other cores are frozen. On 14 small reactions of ours, the local approximation was 0.014 eV (0.6% of their mean size) from canonical CCSD(T) on average, and at most 0.04 eV (3%), and bound every complex a little too weakly.", "charges_and_bond_orders": "Charges, Wiberg's bond orders (both in intrinsic atomic orbitals) and frontier levels are ωB97M-V's in SMD. Atoms are numbered by their lines in that point's own structure, and angles are in degrees.", "free_energies": "A free energy adds to each method's energy the zero-point and thermal terms of a rigid rotor and harmonic oscillator, with Grimme's free-rotor entropy for soft modes, at 1 mol/L. Each state is the lowest arrangement that was found for it, with no symmetry number or entropy of conformers, so values are for one bond. Changes of conformer and of hydrogen bonds, the moves of protons away from an intermediate's centre or within the reactants' and products' complexes, and a metal's uptake of water are all taken to be fast.", "barriers_and_rates": "The barrier is the largest rise in free energy along the path, from the separate reactants, their complex, or any intermediate that is reached before that rise's top. B3LYP-D4, with estimated thermal terms, judges which minima off the path are so reached. But where such a minimum seemed deep enough to raise the barrier, and its way in lay within about 30 kJ/mol of that top, ωB97M-V at 25 °C settles it for all methods. Every method's barrier is along the path that is lowest by ωB97M-V, which needn't be its own lowest. Rates are Eyring's, with no tunnelling or recrossing. The continuum is that of pure water at 25 °C at every temperature, which is a rough stand-in for a hot or concentrated bath, and its own entropy is counted in the energy. Bringing molecules together costs a gas's entropy here, so a barrier from the separate reactants probably grows too fast with temperature, by roughly 15 kJ/mol in 100 K, and these rates give no reliable activation energy."}, "known_errors": "These calculations missed their check against measurements, in every method. On 31 measured rates of molecules in water, ωB97M-V's barriers are 13 kJ/mol (17%) off on average, which is over a hundredfold in rate. It orders 49 of 53 clearly different pairs of molecules' rates rightly, but its differences are about as far off as the measured ones are large. Against 19 etch rates of Si, Ge and their compounds, each taken as one site's barrier, it's 27 kJ/mol (30%) off, and orders only 16 of 21 clear pairs rightly, so it doesn't predict selectivities. Its 22 activation energies are 30 kJ/mol (51%) too low on average. No molecule tested an oxidation, fluoride's attack on Si, or any bond of Si or Ge but Si–O, and nothing tested HfO₂, ZrO₂, a low-k film or any III–V compound but AlN. For Si–Si and Si–H bonds, ωB97M-V's barriers are 4 kJ/mol (5%) off on average against five etch rates of silicon, in baths with no oxidant. In our oxidations by peroxides, ωB97M-V is on average 14 kJ/mol (about 12% of the barrier) above CCSD(T) at 100 highest saddles whose O–O is over 1.7 Å, by up to 49, but on average level with it at 292 shorter ones. So a barrier with a long O–O is probably too high, and its choice between two mechanisms with unlike O–O lengths is unreliable. The products' complex is the lowest oxidised form that was found, which may lie further steps beyond the last saddle. In our own tests, three new searches in place of the one, with an earlier and less thorough way of following them up, moved 102 barriers by 4 kJ/mol (6%) on average, 13 of them by over 10, and by at most 26. Converging and vibrating the structures again in a triple-zeta basis on every atom moved 21 smaller cases' barriers by 1.2 kJ/mol (1.4%) on average, and by at most 4. The forces leave out the grid's response. Adding it, on a finer grid, moved 34 structures' free energies by 0.3 kJ/mol on average (0.4% of a typical barrier), and by at most 3.", "separate_reactants": {"about": "The zero of every level is the cluster alone at 1 mol/L, and the etchant together with its waters at 1 mol/L, each in the continuum. That leaves out the coming together of HSO₅⁻ and H₃O⁺ from a dilute bath, whose free energy is +20 kJ/mol by ωB97M-V at 1 mol/L, from three waters round each.", "cluster": {"centre": "Si2", "centre's_charge": 1.9, "centre's_neighbours": [{"atoms": "Si2–H5", "group": "H, which leaves", "length_ang": 1.453, "bond_order": 0.87, "charge": -0.18}, {"atoms": "Si2–F1", "group": "F", "length_ang": 1.59, "bond_order": 0.66, "charge": -0.57, "hydrogen_bonds_accepted": 0, "angle_from_the_leaving_atom": 112}, {"atoms": "Si2–F3", "group": "F", "length_ang": 1.59, "bond_order": 0.66, "charge": -0.57, "hydrogen_bonds_accepted": 0, "angle_from_the_leaving_atom": 112}, {"atoms": "Si2–F4", "group": "F", "length_ang": 1.59, "bond_order": 0.66, "charge": -0.57, "hydrogen_bonds_accepted": 0, "angle_from_the_leaving_atom": 112}], "highest_filled_eV": -13.462, "lowest_empty_eV": 1.014}, "etchant_with_its_waters": {"molecules": "HSO₅⁻ + H₃O⁺ + 2 H₂O", "highest_filled_eV": -10.793}}, "mechanism": "oxidation in several steps", "lowest_path_found": [{"point": "the reactants' complex", "molecules": "HSO₅⁻ + SiHF₃ + H₃O⁺ + 2 H₂O", "free_energy_at_25_C_kJ_per_mol": {"ωB97M-V": 28.8, "PBE0-D3(BJ)": 30.5, "r²SCAN-D4": 28.6, "LC-ωPBE-D3(BJ)": 30.2, "ωB97M-V in C-PCM": 33.0}, "energy_without_thermal_terms_by_ωB97M-V_kJ_per_mol": -14.9, "centre": "Si2", "centre's_charge": 1.86, "centre's_neighbours": [{"atoms": "Si2–H5", "group": "H, which leaves", "length_ang": 1.449, "bond_order": 0.87, "charge": -0.18}, {"atoms": "Si2–F1", "group": "F", "length_ang": 1.598, "bond_order": 0.65, "charge": -0.58, "hydrogen_bonds_accepted": 0, "angle_from_the_leaving_atom": 109}, {"atoms": "Si2–F3", "group": "F", "length_ang": 1.597, "bond_order": 0.64, "charge": -0.56, "hydrogen_bonds_accepted": 1, "angle_from_the_leaving_atom": 114}, {"atoms": "Si2–F4", "group": "F", "length_ang": 1.589, "bond_order": 0.66, "charge": -0.57, "hydrogen_bonds_accepted": 0, "angle_from_the_leaving_atom": 115}]}, {"point": "saddle 1", "what": "Between the two ends of its descents, Si2–O6 forms and H15 moves from O6 to O12.", "unstable_mode_per_cm": "322i", "that_mode_mostly_changes": ["O12–H15", "O6–H15"], "free_energy_at_25_C_kJ_per_mol": {"ωB97M-V": 55.2, "PBE0-D3(BJ)": 53.7, "r²SCAN-D4": 45.6, "LC-ωPBE-D3(BJ)": 51.3, "ωB97M-V in C-PCM": 77.0}, "energy_without_thermal_terms_by_ωB97M-V_kJ_per_mol": 9.4, "centre": "Si2", "centre's_charge": 1.79, "centre's_neighbours": [{"atoms": "Si2–H5", "group": "H, which leaves", "length_ang": 1.46, "bond_order": 0.84, "charge": -0.22}, {"atoms": "Si2–F1", "group": "F", "length_ang": 1.658, "bond_order": 0.56, "charge": -0.63, "hydrogen_bonds_accepted": 0, "angle_from_the_leaving_atom": 96}, {"atoms": "Si2–F3", "group": "F", "length_ang": 1.622, "bond_order": 0.61, "charge": -0.59, "hydrogen_bonds_accepted": 0, "angle_from_the_leaving_atom": 120}, {"atoms": "Si2–F4", "group": "F", "length_ang": 1.624, "bond_order": 0.6, "charge": -0.59, "hydrogen_bonds_accepted": 0, "angle_from_the_leaving_atom": 125}, {"atoms": "Si2–O6", "group": "OH(O)", "length_ang": 1.966, "bond_order": 0.35, "charge": -0.41, "hydrogen_bonds_accepted": 0, "angle_from_the_leaving_atom": 86}], "other_changing_bonds": [{"atoms": "O6–H15", "length_ang": 1.191, "bond_order": 0.43}, {"atoms": "O12–H15", "length_ang": 1.224, "bond_order": 0.4}]}, {"point": "intermediate 1", "what": "an adduct", "molecules": "SiHSO₅F₃²⁻ + 2 H₃O⁺ + H₂O", "free_energy_at_25_C_kJ_per_mol": {"ωB97M-V": 47.0, "PBE0-D3(BJ)": 45.2, "r²SCAN-D4": 39.1, "LC-ωPBE-D3(BJ)": 42.6, "ωB97M-V in C-PCM": 65.2}, "energy_without_thermal_terms_by_ωB97M-V_kJ_per_mol": -3.4, "centre": "Si2", "centre's_charge": 1.78, "centre's_neighbours": [{"atoms": "Si2–H5", "group": "H, which leaves", "length_ang": 1.464, "bond_order": 0.83, "charge": -0.23}, {"atoms": "Si2–F1", "group": "F", "length_ang": 1.63, "bond_order": 0.6, "charge": -0.6, "hydrogen_bonds_accepted": 0, "angle_from_the_leaving_atom": 119}, {"atoms": "Si2–F3", "group": "F", "length_ang": 1.674, "bond_order": 0.54, "charge": -0.64, "hydrogen_bonds_accepted": 0, "angle_from_the_leaving_atom": 94}, {"atoms": "Si2–F4", "group": "F", "length_ang": 1.634, "bond_order": 0.59, "charge": -0.6, "hydrogen_bonds_accepted": 0, "angle_from_the_leaving_atom": 126}, {"atoms": "Si2–O6", "group": "O(O)", "length_ang": 1.881, "bond_order": 0.41, "charge": -0.48, "hydrogen_bonds_accepted": 1, "angle_from_the_leaving_atom": 89}]}, {"point": "saddle 2", "what": "Between the two ends of its descents, H5–O6 forms, Si2–H5 breaks, O6–O7 breaks and H20 moves from O13 to O10.", "unstable_mode_per_cm": "587i", "that_mode_mostly_changes": ["H5–O6", "O6–O7"], "free_energy_at_25_C_kJ_per_mol": {"ωB97M-V": 103.5, "PBE0-D3(BJ)": 83.3, "r²SCAN-D4": 50.1, "LC-ωPBE-D3(BJ)": 117.3, "ωB97M-V in C-PCM": 117.2}, "energy_without_thermal_terms_by_ωB97M-V_kJ_per_mol": 54.4, "centre": "Si2", "centre's_charge": 1.86, "centre's_neighbours": [{"atoms": "Si2–H5", "group": "H, which leaves", "length_ang": 1.555, "bond_order": 0.56, "charge": -0.16}, {"atoms": "Si2–F1", "group": "F", "length_ang": 1.62, "bond_order": 0.6, "charge": -0.59, "hydrogen_bonds_accepted": 0, "angle_from_the_leaving_atom": 97}, {"atoms": "Si2–F3", "group": "F", "length_ang": 1.666, "bond_order": 0.54, "charge": -0.58, "hydrogen_bonds_accepted": 1, "angle_from_the_leaving_atom": 163}, {"atoms": "Si2–F4", "group": "F", "length_ang": 1.625, "bond_order": 0.59, "charge": -0.6, "hydrogen_bonds_accepted": 0, "angle_from_the_leaving_atom": 94}, {"atoms": "Si2–O6", "group": "O(O)", "length_ang": 1.677, "bond_order": 0.7, "charge": -0.55, "hydrogen_bonds_accepted": 0, "angle_from_the_leaving_atom": 66}], "other_changing_bonds": [{"atoms": "H5–O6", "length_ang": 1.755, "bond_order": 0.21}, {"atoms": "O6–O7", "length_ang": 1.693, "bond_order": 0.66}, {"atoms": "O10–H20", "length_ang": 1.451, "bond_order": 0.23}, {"atoms": "O13–H20", "length_ang": 1.054, "bond_order": 0.59}]}, {"point": "the products' complex", "molecules": "SiHOF₃ + HSO₄⁻ + H₃O⁺ + 2 H₂O", "free_energy_at_25_C_kJ_per_mol": {"ωB97M-V": -430.9, "PBE0-D3(BJ)": -431.8, "r²SCAN-D4": -429.8, "LC-ωPBE-D3(BJ)": -437.2, "ωB97M-V in C-PCM": -424.1}, "energy_without_thermal_terms_by_ωB97M-V_kJ_per_mol": -488.6, "centre": "Si2", "centre's_charge": 2.14, "centre's_neighbours": [{"atoms": "Si2–H5", "group": "H(O), which leaves", "length_ang": 2.284, "bond_order": 0, "charge": 0.4}, {"atoms": "Si2–F1", "group": "F", "length_ang": 1.585, "bond_order": 0.66, "charge": -0.57, "hydrogen_bonds_accepted": 0}, {"atoms": "Si2–F3", "group": "F", "length_ang": 1.586, "bond_order": 0.66, "charge": -0.57, "hydrogen_bonds_accepted": 0}, {"atoms": "Si2–F4", "group": "F", "length_ang": 1.585, "bond_order": 0.66, "charge": -0.57, "hydrogen_bonds_accepted": 0}, {"atoms": "Si2–O6", "group": "OH", "length_ang": 1.594, "bond_order": 0.82, "charge": -0.91, "hydrogen_bonds_accepted": 1}]}], "barrier": {"at_25_C_kJ_per_mol": {"ωB97M-V": 103.5, "PBE0-D3(BJ)": 83.3, "r²SCAN-D4": 50.1, "LC-ωPBE-D3(BJ)": 117.3, "ωB97M-V in C-PCM": 117.2}, "range_over_the_methods_kJ_per_mol": 67.2, "that_range_as_percent_of_ωB97M-V's_barrier": 65, "by_ωB97M-V_it_runs": "from the separate reactants to saddle 2", "its_parts_by_ωB97M-V_kJ_per_mol": {"energy_in_a_vacuum": 81.0, "the_continuum": -26.6, "zero_point_energy": -1.4, "thermal_enthalpy": -0.2, "minus_T_times_entropy": 50.7}, "the_same_rise_by_the_structures'_B3LYP-D4_kJ_per_mol": 75.6}, "rates": [{"celsius": 25, "barrier_by_ωB97M-V_kJ_per_mol": 103.5, "log10_of_the_rate_per_second_with_1_mol_per_L_of_etchant_with_its_parts_together": {"ωB97M-V": -5.3, "PBE0-D3(BJ)": -1.8, "r²SCAN-D4": 4.0, "LC-ωPBE-D3(BJ)": -7.8, "ωB97M-V in C-PCM": -7.7}}, {"celsius": 80, "barrier_by_ωB97M-V_kJ_per_mol": 113.4, "log10_of_the_rate_per_second_with_1_mol_per_L_of_etchant_with_its_parts_together": {"ωB97M-V": -3.9, "PBE0-D3(BJ)": -0.9, "r²SCAN-D4": 4.0, "LC-ωPBE-D3(BJ)": -6.0, "ωB97M-V in C-PCM": -5.9}}, {"celsius": 130, "barrier_by_ωB97M-V_kJ_per_mol": 122.4, "log10_of_the_rate_per_second_with_1_mol_per_L_of_etchant_with_its_parts_together": {"ωB97M-V": -2.9, "PBE0-D3(BJ)": -0.3, "r²SCAN-D4": 4.0, "LC-ωPBE-D3(BJ)": -4.7, "ωB97M-V in C-PCM": -4.7}}], "net_reaction": {"about": "That bond's reaction with the neutral reagent, between separate molecules in the continuum with no explicit water, each at 1 mol/L but for water, which is pure. The path's own products may differ from these, as by taking up water. Against eight measured equilibria, ωB97M-V's net reactions are 28 kJ/mol (109%) too favourable for the four in which HF replaces a borate's OH, and 6 (47%) off on average for the rest.", "smiles": "F[SiH](F)F + O=S(=O)(O)OO >> O=S(=O)(O)O + O[Si](F)(F)F", "free_energy_at_25_C_kJ_per_mol": {"ωB97M-V": -464.6, "PBE0-D3(BJ)": -459.5, "r²SCAN-D4": -456.9, "LC-ωPBE-D3(BJ)": -468.6, "CCSD(T)": -475.6, "ωB97M-V in C-PCM": -461.7}, "energy_without_thermal_terms_by_ωB97M-V_kJ_per_mol": -470.1}, "starts_in_the_search": 6463, "series": ["Si–H, with F or SiH₃ on the centre, in which what changes is the number of SiH₃ groups on the centre", "Si–H, with F or GeH₃ on the centre, in which what changes is the number of GeH₃ groups on the centre", "Si–H, with H or F on the centre, in which what changes is the number of F groups on the centre", "Si–H, with OH or F on the centre, in which what changes is the number of F groups on the centre", "SiF₃–H with each etchant"], "structures_ang": {"the separate cluster": ["F 0.373 0.814 1.287", "Si -0.049 0.029 -0.030", "F 1.242 -0.058 -0.954", "F -0.407 -1.457 0.408", "H -1.159 0.673 -0.711"], "the reactants' complex": ["F 3.507 0.538 2.689", "Si 2.591 0.292 1.403", "F 1.401 -0.624 1.945", "F 3.494 -0.575 0.424", "H 2.164 1.569 0.869", "O 0.798 1.178 -1.572", "O 0.938 -0.022 -0.796", "S 0.698 -1.378 -1.745", "O 0.955 -2.395 -0.753", "O 1.635 -1.287 -2.839", "O -0.702 -1.283 -2.172", "O -1.483 -1.340 1.821", "O -1.564 2.065 -0.525", "O -2.385 -0.399 -0.360", "H -0.061 1.541 -1.223", "H -1.805 -0.814 -1.073", "H -0.538 -1.115 1.885", "H -1.891 -0.959 2.615", "H -2.093 2.658 -1.084", "H -1.455 2.531 0.322", "H -2.050 -0.769 0.550", "H -2.156 0.589 -0.381"], "saddle 1": ["F -2.585 0.900 -3.013", "Si -1.757 0.115 -1.810", "F -0.791 1.371 -1.466", "F -1.076 -0.959 -2.819", "H -2.921 -0.158 -0.972", "O -0.745 -0.922 -0.483", "O -0.989 -0.385 0.821", "S -1.413 -1.639 1.909", "O -1.562 -0.819 3.091", "O -2.629 -2.198 1.364", "O -0.272 -2.528 1.896", "O 1.649 -1.150 -0.694", "O 2.472 1.419 -0.350", "O 0.712 1.553 1.456", "H 0.437 -1.034 -0.575", "H 0.065 0.816 1.238", "H 2.056 -0.249 -0.592", "H 1.994 -1.696 0.033", "H 3.377 1.616 -0.055", "H 2.313 1.980 -1.129", "H 0.223 2.397 1.437", "H 1.441 1.570 0.712"], "intermediate 1": ["F -0.154 -1.613 3.012", "Si 0.483 -0.142 2.718", "F 0.472 0.293 4.335", "F -0.629 0.995 2.342", "H 1.935 -0.003 2.585", "O 0.388 -0.486 0.872", "O 1.307 -1.543 0.531", "S 2.329 -1.010 -0.665", "O 3.040 0.131 -0.137", "O 1.442 -0.664 -1.787", "O 3.090 -2.216 -0.881", "O -1.729 -1.084 -0.244", "O -2.223 1.089 -1.618", "O 0.268 1.558 -2.111", "H -0.814 -0.840 0.273", "H -0.726 1.415 -1.916", "H -2.015 -0.265 -0.763", "H -2.420 -1.283 0.414", "H -2.667 1.790 -1.108", "H -2.753 0.973 -2.426", "H 0.605 2.231 -1.489", "H 0.772 0.672 -1.938"], "saddle 2": ["F -2.865 -2.637 0.838", "Si -1.524 -1.804 0.474", "F -1.315 -1.192 2.010", "F -0.229 -2.781 0.583", "H -1.643 -1.931 -1.071", "O -1.612 -0.338 -0.336", "O -1.653 1.115 0.532", "S -0.442 2.001 0.072", "O -0.660 3.259 0.750", "O 0.794 1.302 0.529", "O -0.447 2.092 -1.388", "O 1.911 -0.740 -1.072", "O 0.869 0.121 2.729", "O 0.452 0.142 -2.868", "H 2.863 -0.624 -1.229", "H 0.948 0.504 -3.625", "H 0.059 -0.450 2.662", "H 1.667 -0.071 -0.393", "H 0.756 0.714 3.497", "H 0.873 0.695 1.844", "H 1.145 -0.302 -2.179", "H 0.053 0.924 -2.358"], "the products' complex": ["F -0.363 3.615 2.156", "Si -0.581 2.632 0.933", "F -1.960 1.898 1.212", "F -0.781 3.520 -0.365", "H 0.952 1.293 -0.103", "O 0.650 1.626 0.814", "O 1.297 0.754 -1.495", "S 0.320 -0.064 -2.240", "O 0.186 0.349 -3.618", "O -1.097 0.253 -1.585", "O 0.560 -1.494 -2.046", "O 1.972 -2.234 0.182", "O -1.754 -1.269 0.500", "O 0.522 -0.939 1.746", "H -2.536 -0.900 0.945", "H 0.675 0.025 1.571", "H 1.195 -1.476 1.123", "H 1.559 -2.009 -0.688", "H -1.984 -2.188 0.282", "H -1.320 -0.356 -0.817", "H -0.397 -1.122 1.362", "H 2.887 -1.912 0.133"]}, "run_times": ["search by a learned potential (OrbMol-v2) plus a model of solvation, 2 runs (17 to 22 atoms): 750 to 1,210 s each on 16 vCPUs (AMD EPYC).", "convergence of saddles, with the descents to their ends, by B3LYP-D4 in C-PCM water, in PySCF, 4 runs (22 atoms): 358 to 1,098 s each on 8 vCPUs (AMD EPYC, Intel Xeon).", "relaxation of the lowest candidates by B3LYP-D4 in C-PCM water, in PySCF, 4 runs (17 to 22 atoms): 199 to 555 s each on 8 vCPUs (AMD EPYC, Intel Xeon).", "vibrations by B3LYP-D4 in C-PCM water, in PySCF, 6 runs (17 to 22 atoms): 281 to 894 s each on 16 vCPUs (AMD EPYC, Intel Xeon).", "def2-TZVPD single points in PySCF, in four functionals in SMD water, and in ωB97M-V also in C-PCM and a vacuum, 11 runs (5 to 22 atoms): 35 to 1,325 s each on 4 vCPUs (AMD EPYC, Intel Xeon).", "search by a learned potential (OrbMol-v2) plus a model of solvation, 4 runs (5 to 8 atoms): 21 to 193 s each on 4 vCPUs (AMD EPYC).", "relaxation of the lowest candidates by B3LYP-D4 in C-PCM water, in PySCF, 4 runs (5 to 8 atoms): 16 to 68 s each on 4 vCPUs (AMD EPYC).", "vibrations by B3LYP-D4 in C-PCM water, in PySCF, 4 runs (5 to 8 atoms): 21 to 151 s each on 4 vCPUs (AMD EPYC)."]}